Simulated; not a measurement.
{"formula": "AcSb3S6", "space_group": "P2_1/m", "property": "relaxed structure and formation energy", "method": {"name": "r²SCAN+rVV10", "program": "dft", "known_error": "On crystals of molecules or chains in our tests, it missed measured formation enthalpies by 0.07 eV per atom and volumes by 3% on average."}, "notes": ["The values with spin–orbit coupling rest on a further run, with no atom moved. All the others leave it out.", "The hull is built from a list of measured and predicted phases of these elements, in the same method. Most of those were relaxed by a learned potential and then loosely by DFT, which in a few left the potential's cell as it was.", "A label such as Sb1 counts that element's sites, in the structure's order.", "The formation energy is relative to fcc Ac, rhombohedral Sb and orthorhombic S₈.", "Our list of phases has no other structure of this formula, so none was compared.", "Actinium has no stable isotope, so this crystal is radioactive.", "Without spin–orbit coupling, a narrow gap in r²SCAN+rVV10 of a compound of Sb, Te, Hg or Tl can be too wide as well as too narrow."], "structure": {"cell": {"a": 11.66, "b": 3.96, "c": 11.682, "beta": 101.38}, "sites": [["Ac", "2e", 0.1878, 0.25, 0.0275], ["Sb", "2e", 0.3351, 0.25, 0.4241], ["Sb", "2e", 0.5871, 0.25, 0.1618], ["Sb", "2e", 0.9666, 0.25, 0.6937], ["S", "2e", 0.1249, 0.25, 0.4533], ["S", "2e", 0.2718, 0.25, 0.7885], ["S", "2e", 0.6154, 0.25, 0.4367], ["S", "2e", 0.6129, 0.25, 0.9566], ["S", "2e", 0.7842, 0.25, 0.768], ["S", "2e", 0.9633, 0.25, 0.1267]], "relaxed_in": "r²SCAN+rVV10", "before_relaxation": {"source": "a calculated one from the Open Quantum Materials Database", "space_group": "P2_1/m", "cell": {"a": 11.904, "b": 3.993, "c": 12.043, "beta": 105.38}, "sites": [["Ac", "2e", 0.1902, 0.25, 0.0332], ["Sb", "2e", 0.3378, 0.25, 0.4332], ["Sb", "2e", 0.5997, 0.25, 0.1526], ["Sb", "2e", 0.9582, 0.25, 0.7039], ["S", "2e", 0.1271, 0.25, 0.4469], ["S", "2e", 0.2569, 0.25, 0.7981], ["S", "2e", 0.6059, 0.25, 0.4263], ["S", "2e", 0.6094, 0.25, 0.9474], ["S", "2e", 0.7749, 0.25, 0.7652], ["S", "2e", 0.9685, 0.25, 0.1177]]}}, "values": {"formation_energy_eV_per_atom": -0.865, "energy_above_hull_meV_per_atom": 13, "cohesive_energy_eV_per_atom": 3.93, "band_gap_eV": 1.08, "gap_is_direct": false, "least_direct_gap_eV": 1.14, "density_g_per_cm3": 4.93, "volume_Å3_per_atom": 26.44, "magnetic_order": "none", "formation_energy_with_spin_orbit_eV_per_atom": -0.857, "band_gap_with_spin_orbit_eV": 1.06, "least_direct_gap_with_spin_orbit_eV": 1.11, "dimensions_of_bonding": 1, "is_polar": false, "nearest_neighbours_Å": {"Sb–S": 2.45, "Ac–S": 3.0}, "neighbours": {"Ac": "8 S at 3.00 to 3.14 Å", "Sb1 and Sb2": "6 S (3 at 2.47 to 2.57 and 3 at 3.11 to 3.24 Å) [SbS₃ trigonal pyramid]", "Sb3": "5 S (1 at 2.45, 2 at 2.70 and 2 at 2.88 Å)", "S1": "3 Sb (1 at 2.54 and 2 at 2.70 Å)", "S2": "2 Sb at 2.57 Å (101° apart) and 1 Ac at 3.14 Å", "S3": "4 Sb (2 at 2.55, 1 at 3.16 and 1 at 3.24 Å, the nearest two 102° apart)", "S4": "3 Sb (1 at 2.47 and 2 at 3.16 Å) and 2 Ac at 3.03 Å", "S5": "3 Sb (1 at 2.45 and 2 at 3.11 Å) and 2 Ac at 3.07 Å", "S6": "2 Sb at 2.88 Å and 3 Ac (2 at 3.00 and 1 at 3.06 Å)"}, "shortest_distances_of_other_pairs_Å": {"Ac–Ac": 3.96, "Sb–Sb": 3.96}, "lowest_mixture_of_other_formulas": [{"formula": "Sb2S3", "space_group": "Pnma", "share_of_atoms": 0.75, "formation_energy_eV_per_atom": -0.319, "structure_is_from": "the Materials Project"}, {"formula": "Ac2S3", "space_group": "Pnma", "share_of_atoms": 0.25, "formation_energy_eV_per_atom": -2.557, "structure_is_by_analogy": true}], "energy_above_that_mixture_meV_per_atom": 13}, "notes_on_the_results": {"notes": ["DFT reaches this structure both by itself and after a learned potential has taken the relaxation's first steps. No distortion of lower symmetry was looked for, except any that an order of spins or orbitals brings, so the crystal may be unstable against one.", "Through its 8 S, Ac shares faces with 2 Ac, edges with 2 Ac and 7 Sb, and corners with 6 Sb. Through its 6 S, Sb1 shares edges with 1 Ac and 6 Sb, and corners with 2 Ac and 3 Sb (Sb–S–Sb 93 to 128°). Through its 6 S, Sb2 shares edges with 3 Ac and 4 Sb, and corners with 2 Ac and 3 Sb (Sb–S–Sb 93 to 128°). Through its 5 S, Sb3 shares edges with 3 Ac and 4 Sb, and corners with 2 Ac.", "The strongest bonds, judged by their lengths, form chains, and the shortest contact between those is Sb–S at 3.16 Å.", "No moments survive from a start with parallel spins.", "The band gap is indirect, from a point near k = (0.22, 0, 0.33) to the zone-boundary point k = (0.5, 0, 0). At their nearest, the two edges' k-points lie 0.21 Å⁻¹ apart. The least direct gap lies at a point near k = (0.4, 0, 0.12). Here k is in the reciprocal axes of the conventional cell."]}, "run_times": {"relaxation_and_ground_state": ["The learned potential PET-MAD, first guess at the structure, which DFT may not use (20 atoms): 14 s on 4 vCPUs (AMD EPYC).", "r²SCAN+rVV10 single point, 2 runs (20 atoms, spin-polarised): 27 s (18 k-points) and 49 s (20 k-points) on 16 vCPUs.", "r²SCAN+rVV10 single point (20 atoms, 16 k-points): 82 s on 4 vCPUs (Intel Xeon).", "r²SCAN+rVV10 relaxation, 4 runs (20 atoms): from 27 s (80 k-points, 2 steps) to 4.3 min (20 k-points, 17 steps) on 16 vCPUs, summing to 9.0 min.", "r²SCAN+rVV10 single point with band energies, 4 runs (20 atoms, 20 k-points): from 27 s (bands at 11 k-points) to 52 s (bands at 72 k-points) on 16 vCPUs (Intel Xeon), summing to 2.5 min.", "r²SCAN+rVV10+SOC single point with band energies (20 atoms, 16 k-points, bands at 13 k-points): 6.1 min on 16 vCPUs (Intel Xeon).", "Together these used 5.1 vCPU-hours."]}}